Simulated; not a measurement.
{"property": "core-level binding energies and their shifts (XPS)", "surface": "bare anatase TiO₂(101)", "species": "C4F8 (octafluorocyclobutane), adsorbed whole. 1 of its F is bonded to 1 Ti of the surface.", "structure_from": "r²SCAN+rVV10 in our DFT code relaxed it, after a search with a learned potential. It's the lowest structure found in which the adsorbate stays whole, and its reactions, which may lead lower, weren't searched for. In that functional it lies at -0.51 eV from the clean slab and the free adsorbate.", "series": ["Core levels after adsorption of the fluorocarbons on bare anatase TiO₂(101), changing the carbon frame", "Core levels after adsorption of C4F8 on bare oxides, changing the oxide"], "slab": "The slab was cut from the bulk crystal, with 4 corrugated layers, of which the lowest is held. Its back is bare and relaxed. Here its cell has 96 O, 48 Ti, 8 F and 4 C in all, on 1.16 nm², which makes 0.86 of the added species per nm².", "definition": "A binding energy is the energy that takes one electron out of that atom's core shell, with the other electrons relaxed and the nuclei held, as in the main line of an X-ray photoelectron spectrum (XPS). It counts from the clean face's vacuum level, with the substrate's own lines held where they are on the clean face, as spectra are aligned in practice. A measured spectrum counts from the sample's Fermi level, and so lies several eV lower, so it's the distances between the lines here, the substrate's included, that compare with one. A shift is this line less the other, so that a positive one is a higher binding energy. Its initial-state part is the change in the depth of the shell's Kohn–Sham level without a hole, and its final-state part is the rest, which is negative where the hole is better screened. Satellites, multiplets and vibrations are left out.", "method": "Plane-wave PAW DFT in VASP 6.6.1, in r²SCAN, HSE06 and PBEsol, all on that one structure, with a cutoff of 450 eV, real-space projectors, Gaussian smearing of 0.05 eV, the Γ point, and the Coulomb kernel cut off across the vacuum. The PAW files are O, Ti_sv, F and C. Each energy is the difference of two self-consistent total energies, with and without the hole (ΔSCF). The hole is spherical and has no spin, and the rest of the core is frozen. The runs have no spin. The electron leaves the slab. Our own classical correction turns the thin slab, with a hole in every cell, into a thick solid with one hole. It treats the hole as a charge in a layered dielectric (after Komsa and Pasquarello, Phys. Rev. Lett. 110, 095505, 2013), whose permittivity is the slab's own answer to a field in r²SCAN. With a hole the bands' fillings are held, with few or no empty bands, so VASP's warnings of too few bands and of their order are expected. The energy is minimised until a step gains under 3 meV, or for at most 16 steps (twice, if those still gain over 30), in PBEsol from the ground state's orbitals, and then in each other functional from the last one's. That aims at the state which grows out of the ground state, though where the hole pulls an empty level down, electrons can drift into it. Charges are Bader's, from critic2, and count the hole's own. They're only a rough guide to a shift, since a hole makes its atom's basin swell, and the border between two atoms of one element moves easily. So a species' gain of Bader electrons overstates what the hole draws from the slab, most of all where its atom is bonded to the surface. A bond here is a distance within about 0.4 Å of the sum of two covalent radii.", "scale": "The calculation gives only differences, so each functional is made to match one measured line of each element, which no shift depends on: F 1s at 694.31 eV in HF gas (as given by Beach, 1985); C 1s at 290.84 eV in CH4 gas (as given by Wang and Chong, 2025); Ti 2p3/2 at 453.8 eV from the Fermi level in titanium (as given by the X-Ray Data Booklet), with HSE06 made to match r²SCAN on TiCl4 gas instead; O 1s at 539.9 eV in H2O gas (as given by Ozaki et al., 2016). ", "known_errors": "Our lab check was on OH, water and small molecules on oxides, half of them on TiO₂. r²SCAN missed 14 measured shifts between two lines of one element in one sample by 0.30 eV on average, or 11% of their mean size (HSE06 by 0.31 eV and PBEsol by 0.29 eV), and by 1.1 at most, and had the right sign in 14 of the 14 of 0.2 eV or more. It missed 4 distances between lines of unlike elements by 0.34 eV on average, or 0.16% (HSE06 by 0.26 eV and PBEsol by 0.53 eV), and by 0.5 at most. That met our own marks. It had no case like this one, with such a species on this sort of substrate, so these values' errors may be larger. A transition metal's own line in a compound is less sure: r²SCAN missed 6 measured shifts of Ti, Cr, Fe and Co between gases by 0.45 eV on average, or 18% (HSE06 by 0.30 eV). The scale of Ti is set in a metallic crystal, and carries over to other materials less well. On such scales r²SCAN's binding energies of gases were off from measurements by -0.1 to +0.1 eV for Sn, -1.2 to -0.3 eV for Ti, -1.1 to -0.3 eV for Cr, +0.3 to +0.4 eV for Fe and +0.2 to +0.9 eV for Co (at most 0.3%), and no other element was tested. A distance between such a line and another element's has that error too, and shifts between like compounds should be surer. On the molecules by which we chose the PAW files, r²SCAN's shifts differed on average from those of all-electron PySCF, whose whole core relaxes, by 0.03 eV for F (3%; 8 molecules; 0.01 eV in the final-state part alone), 0.05 eV for C (1%; 10 molecules; 0.03 eV in the final-state part alone), 0.09 eV for Ti (3%; 3 molecules; 0.10 eV in the final-state part alone) and 0.03 eV for O (2%; 8 molecules; 0.05 eV in the final-state part alone). In tests on a few insulators and semiconductors, a line moved by 0.03 eV on average and 0.16 at most with the holes twice as far apart, at the same coverage (21 holes, in PBEsol); by 0.03 eV on average and 0.10 at most with a thicker slab (9 holes, in PBEsol); by 0.01 eV on average and 0.08 at most with a finer k-mesh (15 holes, in PBEsol); by 0.03 eV on average and 0.13 at most with a cutoff of 600 eV and exact projectors (9 holes, in r²SCAN). Between our thin slabs of one compound, the distance of the substrate's own lines from each other varies by up to about 0.4 eV (0.7 in SrTiO₃). No shift of a surface species from a free molecule was checked against measurements, and such a one also has the error of the face's vacuum level. The lines are for this coverage, and include the field of the species in the other cells. In three PBEsol tests outside metals, a quarter of the coverage moved a line by 0.14 to 0.37 eV, or 14 to 27% of the species' change to the vacuum level. A line also depends on its structure: bonds 0.02 Å shorter moved one molecule's Hf 4f by 0.22 eV.", "substrate": {"about": "Its own lines are of a hole on one atom near the clean slab's middle, which is only 6 Å under its outermost atoms, moved by their initial-state shifts to the mean of that element's atoms there.", "binding_energy_eV": {"Ti 2p3/2": {"r²SCAN": 463.4, "HSE06": 463.7, "PBEsol": 462.98}, "O 1s": {"r²SCAN": 535.58, "HSE06": 535.64, "PBEsol": 535.67}}, "electronic_permittivity_in_the_slab's_middle_in_r²SCAN": 5.3, "change_of_the_vacuum_level_from_the_clean_face's_in_r²SCAN_eV": -0.2}, "lines": [{"line": "F 1s", "atom": "F1", "which_is": "F in C4F8, bonded to C, and to Ti of the surface", "atoms_like_it_with_itself": 1, "bond_lengths_ang": {"C": [1.36], "surface Ti": [2.44]}, "height_over_the_clean_face's_outermost_heavy_atom_ang": 1.5, "binding_energy_eV": {"r²SCAN": 694.03, "HSE06": 694.11, "PBEsol": 693.88}, "shifts": [{"from": "free C4F8's F bonded to C", "eV": {"r²SCAN": -0.69, "HSE06": -0.65, "PBEsol": -0.8}, "initial-state_part_in_r²SCAN_eV": 0.82, "final-state_part_in_r²SCAN_eV": -1.51}], "in_r²SCAN": {"bader_charge_without_and_with_the_hole_e": [-0.67, 0.04], "species'_gain_of_bader_electrons_with_the_hole": 0.06, "correction_for_the_hole's_images_already_included_eV": 3.72}}, {"line": "C 1s", "atom": "C2", "which_is": "C in C4F8, bonded to 2 F and 2 C", "atoms_like_it_with_itself": 4, "bond_lengths_ang": {"F": [1.33, 1.34], "C": [1.57, 1.57]}, "height_over_the_clean_face's_outermost_heavy_atom_ang": 2.9, "binding_energy_eV": {"r²SCAN": 296.39, "HSE06": 296.67, "PBEsol": 296.19}, "shifts": [{"from": "free C4F8's C bonded to 2 F and 2 C", "eV": {"r²SCAN": -0.71, "HSE06": -0.67, "PBEsol": -0.78}, "initial-state_part_in_r²SCAN_eV": 0.3, "final-state_part_in_r²SCAN_eV": -1.01}], "in_r²SCAN": {"bader_charge_without_and_with_the_hole_e": [1.33, 0.42], "species'_gain_of_bader_electrons_with_the_hole": 0.04, "range_of_the_like_atoms'_initial-state_shifts_from_this_one_eV": [-0.07, 0.17], "correction_for_the_hole's_images_already_included_eV": 3.9}}, {"line": "F 1s", "atom": "F3", "which_is": "F in C4F8, bonded to C", "atoms_like_it_with_itself": 7, "bond_lengths_ang": {"C": [1.33]}, "height_over_the_clean_face's_outermost_heavy_atom_ang": 4.9, "binding_energy_eV": {"r²SCAN": 694.21, "HSE06": 694.3, "PBEsol": 694.12}, "shifts": [{"from": "free C4F8's F bonded to C", "eV": {"r²SCAN": -0.51, "HSE06": -0.46, "PBEsol": -0.57}, "initial-state_part_in_r²SCAN_eV": 0.23, "final-state_part_in_r²SCAN_eV": -0.74}], "in_r²SCAN": {"bader_charge_without_and_with_the_hole_e": [-0.65, 0.08], "species'_gain_of_bader_electrons_with_the_hole": 0.03, "range_of_the_like_atoms'_initial-state_shifts_from_this_one_eV": [-0.07, 0.24], "correction_for_the_hole's_images_already_included_eV": 4.11}}, {"line": "Ti 2p3/2", "atom": "Ti4", "which_is": "surface Ti bonded to 5 O, and to F of the species", "atoms_like_it_with_itself": 1, "bond_lengths_ang": {"O": [1.78, 1.83, 1.97, 1.97, 2.02], "species F": [2.44]}, "height_over_the_clean_face's_outermost_heavy_atom_ang": -0.9, "binding_energy_eV": {"r²SCAN": 463.32, "HSE06": 463.57, "PBEsol": 462.9}, "shifts": [{"from": "the substrate's own line", "eV": {"r²SCAN": -0.08, "HSE06": -0.13, "PBEsol": -0.08}, "initial-state_part_in_r²SCAN_eV": -0.32, "final-state_part_in_r²SCAN_eV": 0.24}], "in_r²SCAN": {"bader_charge_without_and_with_the_hole_e": [2.27, 2.08], "correction_for_the_hole's_images_already_included_eV": 3.13}}], "agreement_of_the_functionals": {"shifts_whose_sign_they_agree_on": 3, "shifts_whose_sign_they_disagree_on": 0, "other_shifts_within_0.1_eV_of_zero_in_one_or_more": 1, "their_mean_span": "0.10 eV, or 21% of the shifts' mean size"}, "clean_face's_top_atoms'_binding_energies_in_r²SCAN_eV": ["Ti bonded to 5 O, 0.9 Å deep: 463.26", "Ti bonded to 6 O, 1.4 Å deep: 463.46"], "structure": {"about": "In Å, with z along the outward normal. The atoms with lines are numbered, and the rest of the species and the slab's nearest atoms follow.", "cell_ang": [[11.325, 0.0, 0.0], [0.0, 10.247, 0.0], [0.0, 0.0, 28.0]], "atoms": ["F1 0.00 0.00 0.00", "C2 0.67 1.93 1.42", "F3 1.88 1.16 3.42", "Ti4 0.02 0.77 -2.32", "F -1.60 1.23 0.87", "C -0.36 0.80 1.04", "C -0.12 0.12 2.44", "F -1.23 -0.15 3.13", "F 0.65 -0.96 2.35", "C 0.67 1.40 2.90", "F -0.05 2.17 3.72", "F 0.24 3.18 1.28", "F 1.85 1.76 0.82", "O 0.03 1.72 -3.83", "O 0.01 2.38 -1.46", "O -1.88 0.28 -2.15", "O 1.92 0.28 -2.14", "O 0.02 -1.18 -2.88", "Ti 0.02 3.55 -2.88", "Ti 1.91 -1.57 -2.88", "Ti -1.87 -1.57 -2.88", "O 3.80 2.37 -1.47", "O -3.75 2.37 -1.47"]}, "run_times": ["the ground state of a slab in VASP, in PBEsol and then r²SCAN and then HSE06, with its answer to a field (156 atoms): 5,234 s on 16 vCPUs (AMD EPYC).", "a core hole of a slab in VASP, in PBEsol and then r²SCAN and then HSE06, 4 runs (156 atoms): 2,999 to 3,749 s each on 16 vCPUs (AMD EPYC, Intel Xeon)."]}